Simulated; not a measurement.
{"step": "CH2C(O)CHCO* + O* → CHC(O)CHCO* + OH*", "face": "Rh(100)", "about": "Part of a network of reactions for the thermal atomic layer deposition of Rh on itself. The slab was cut from the crystal at rev-vdW-DF2's lattice (a = 3.811 Å), and is 7.6 Å thick, with its lowest 60% of atoms held. In rev-vdW-DF2 its surface energy is 14% above that of the lowest face that was tried, (111). In rev-vdW-DF2's tests of this slab with Cl, CO and an adatom, a finer k-mesh than the energies' moved an energy of adsorption by up to 0.01 eV (0.6%), a wider cell (where the site was the same) by 0.007 eV (0.4%), and more held layers by 0.02 eV (1.1%), where the percentages are of those energies' mean size.", "method": "Plane-wave PAW DFT in our DFT code. rev-vdW-DF2 made the structures and vibrations, from starts that learned potentials proposed, and r²SCAN+rVV10, optB88-vdW and RPBE are single points on those structures. optB88-vdW is close kin to rev-vdW-DF2, so their agreement shows little, and RPBE has no dispersion, so it binds large fragments too weakly. A star marks what is adsorbed. Each fragment is alone in its cell on a clean face, where a film that grows is crowded and rough. Energies are electronic, with no zero-point energy unless they say so. The slab is Rh80, with its lowest 48 atoms held, in a cell of 1.16 nm² by 25 Å, with a dipole correction. Its k-mesh is 2×2 shifted for structures and 3×3 for energies, which are extrapolated from a Gaussian smearing of 0.2 eV. Each energy had a search for lower electronic states. rev-vdW-DF2's also tested for a magnet, and the other methods have spin only where it found one. Wavenumbers are with the slab held still, so by the reduced mass the stretch of a bond to one of its atoms is too low, by up to about half where that atom is much the lighter. Reactants and products are each at their lowest found, and apart, from runs that aren't among those timed here. Atoms count as bonded within 1.22 times the sum of their covalent radii plus 0.1 Å, and hollows of different stacking aren't told apart.", "search": "The learned potential PET-MAD began 18 scans and 40 guesses with the bonds half made, and refined the lowest, which it also tried at 24 other places. Another learned potential climbed from 32 copies of the lowest tops. DFT tried 1 of the lowest paths, and a lower one may exist. Moves between sites and conformers are taken to be faster than the step. One calculator jumped between all these structures, which is the likely cause of any warning on its trajectory's energy.", "known_errors": ["Against 15 barriers of small molecules on Ru, Rh, Ir and NiAl, derived from measurements (three are those of functionals that match molecular beams, one of them RPBE), the mean absolute error was 0.41 eV (46% of the mean size) in rev-vdW-DF2, 0.50 (55%) in r²SCAN+rVV10, 0.35 (39%) in optB88-vdW and 0.16 (18%) in RPBE. On average rev-vdW-DF2 put the 7 from the gas 0.56 eV (77%) too low, the 5 splittings on the surface 0.29 eV (31%) too low and the 3 recombinations 0.28 eV (22%) too high. In rev-vdW-DF2, 29 differences between them of over 0.2 eV (0.87 on average) were 58% off, and 86% had the right sign. So rev-vdW-DF2 missed our pass mark (0.2 eV and 25%, with differences under 50% off and 85% right in sign). RPBE met it. Trends between faces are barely tested. No measured case had a halogen, a precursor or a large ligand, or was on Mo or a silicide.", "A random 162 steps were searched again on PET-MAD alone, about three times as hard and from another seed. In rev-vdW-DF2 its top was over 0.1 eV lower (about 14% of a typical barrier) in 24, and that much higher in 11. Only 10 of the lower ones were converged saddles that lead to the products, and those were at most 0.5 eV lower.", "As a test of the program alone, VASP made r²SCAN+rVV10 single points on the same structures for 1099 steps of smaller fragments without spin. Its barriers differed from our DFT code's by a mean 0.004 eV (0.6% of their mean size), and by at most 0.03."], "outcome": "The top is a saddle that was converged on DFT's forces, with a negative curvature along its mode. DFT relaxations from its two sides gave the structures before and after it. Those could stop at 0.05 eV/Å, so either may be a shelf and no true minimum.", "top_above_the_reactants_eV": {"rev-vdW-DF2": 1.29, "r²SCAN+rVV10": 1.4, "optB88-vdW": 1.33, "RPBE": 1.31, "range": "0.11 eV, 8% of their mean size (0.11 eV without RPBE)"}, "reaction_energy_eV": {"rev-vdW-DF2": 0.35, "r²SCAN+rVV10": 0.41, "optB88-vdW": 0.38, "RPBE": 0.18, "range": "0.23 eV, 70% of their mean size (0.06 eV without RPBE)", "signs": "agree"}, "rates": {"about": "By transition-state theory, at kT/h over the highest in free energy of the top and the two sides, with no tunnelling, diffusion or count of equivalent paths. Where two fragments meet, a constant is per site, and is to be multiplied by both coverages. The adsorbate's atoms vibrate harmonically on a rigid slab, with imaginary modes and those under 50 cm⁻¹ raised to that, which understates the entropy of what is loosely bound.", "°C": [200, 300, 400], "forward": {"rev-vdW-DF2_zero_point_change_to_the_top_eV": -0.14, "rev-vdW-DF2_prefactor_over_the_top_at_300_°C_per_s": "2.4e+12", "log10_rate_constant_per_s": {"rev-vdW-DF2": [0.2, 2.3, 3.8], "r²SCAN+rVV10": [-1.0, 1.3, 3.0], "optB88-vdW": [-0.2, 2.0, 3.5], "RPBE": [-0.1, 2.1, 3.7], "range": [1.2, 1.0, 0.8], "range_without_RPBE": [1.2, 1.0, 0.8]}}, "backward": {"rev-vdW-DF2_zero_point_change_to_the_top_eV": -0.12, "rev-vdW-DF2_prefactor_over_the_top_at_300_°C_per_s": "2.1e+12", "log10_rate_constant_per_s": {"rev-vdW-DF2": [3.6, 5.1, 6.2], "r²SCAN+rVV10": [3.1, 4.7, 5.8], "optB88-vdW": [3.6, 5.1, 6.2], "RPBE": [1.6, 3.5, 4.8], "range": [2.0, 1.6, 1.4], "range_without_RPBE": [0.5, 0.4, 0.4]}}}, "in_rev-vdW-DF2": {"apart": {"CH2C(O)CHCO*": "C to 1 Rh (×3); O to 2 Rh (×2); C to 2 Rh", "O*": "O to 4 Rh", "CHC(O)CHCO*": "C to 2 Rh (×2); C to 1 Rh (×2); O to 1 Rh; O to 2 Rh", "OH*": "O to 2 Rh"}, "along_the_path": {"before": {"eV_against_the_top_on_the_structures_mesh": -1.14, "parting_C1–H3_Å": 1.09, "forming_H3–O10_Å": 2.3, "bonded": "C to 1 Rh (×3); O to 2 Rh (×3); C to 2 Rh"}, "top": {"eV_against_the_top_on_the_structures_mesh": 0.0, "parting_C1–H3_Å": 1.55, "forming_H3–O10_Å": 1.13, "bonded": "C to 1 Rh (×3); O to 2 Rh (×3); C to 2 Rh"}, "after": {"eV_against_the_top_on_the_structures_mesh": -0.19, "parting_C1–H3_Å": 2.4, "forming_H3–O10_Å": 0.98, "bonded": "C to 1 Rh (×2); O to 2 Rh (×3); C to 2 Rh"}}, "at_the_top": {"bonds_to_the_slab_Å": {"C1–Rh(s)": [2.03], "C4–Rh(s)": [2.52], "O5–Rh(s)": [2.05, 2.15], "C6–Rh(s)": [2.16], "C8–Rh(s)": [2.01, 2.15], "O9–Rh(s)": [2.17, 2.2], "O10–Rh(s)": [2.01, 2.02]}, "own_bonds_Å": {"C1–C4": 1.42, "C4–O5": 1.35, "C4–C6": 1.46, "C6–C8": 1.45, "C8–O9": 1.32}, "bader_charge_e": -1.57, "bader_charges_e": {"C1": -0.27, "C4": 0.53, "O5": -0.98, "C6": -0.07, "C8": 0.49, "O9": -1.0, "O10": -0.88}, "work_function_eV": {"clean": 5.37, "with_it": 5.18}, "d_band_centre_of_the_bonded_atoms_when_clean_eV": -1.69, "largest_move_of_a_slab_atom_Å": 0.23, "wavenumbers_cm-1": "949i 177 195 253 276 311 329 360 369 402 444 477 487 541 567 601 661 729 787 876 978 1040 1112 1167 1177 1249 1293 1337 3002 3070", "structure_Å": "C1 0.00 0.00 2.06; H2 -0.89 0.05 2.70; H3 0.68 1.39 1.88; C4 0.71 -1.23 1.97; O5 2.01 -1.21 1.59; C6 0.20 -2.59 2.15; H7 -0.57 -2.83 2.89; C8 0.96 -3.59 1.44; O9 0.90 -4.89 1.63; O10 0.91 2.44 1.53; Rh(s) -0.44 -0.03 0.07; Rh(s) 2.34 -2.81 0.20; Rh(s) 2.36 0.02 -0.01; Rh(s) -0.49 -2.73 0.11; Rh(s) -0.48 -5.42 0.03; Rh(s) 2.33 -5.45 0.05; Rh(s) -0.46 2.68 0.08; Rh(s) 2.32 2.64 0.10"}}, "run_times": ["a search for a fragment's poses with the learned potential PET-MAD (89 atoms): 1,093 s on 16 vCPUs (Intel Xeon).", "a search for a step's saddles with the learned potential PET-MAD (90 atoms): 642 s on 16 vCPUs (AMD EPYC).", "rev-vdW-DF2 search for a saddle and its ends in our DFT code, with the learned potential PET-MAD choosing the steps (90 atoms): 506 s on 16 vCPUs (AMD EPYC).", "rev-vdW-DF2 relaxation of a slab in our DFT code (80 atoms): 67 s on 16 vCPUs (Intel Xeon).", "rev-vdW-DF2 single point on a slab in our DFT code, with a search for lower electronic states, 3 runs (80 to 90 atoms): 36 to 747 s each on 16 vCPUs (AMD EPYC, Intel Xeon).", "r²SCAN+rVV10 single point on a slab in our DFT code, with a search for lower electronic states, 2 runs (80 to 90 atoms): 157 to 546 s each on 16 vCPUs (AMD EPYC, Intel Xeon).", "optB88-vdW single point on a slab in our DFT code, with a search for lower electronic states, 2 runs (80 to 90 atoms): 108 to 129 s each on 16 vCPUs (AMD EPYC, Intel Xeon).", "RPBE single point on a slab in our DFT code, with a search for lower electronic states, 2 runs (80 to 90 atoms): 121 to 153 s each on 16 vCPUs (Intel Xeon).", "searches for saddles and their ends with a learned potential, and not DFT (90 atoms): 13 s on one shared H100.", "rev-vdW-DF2 force constants of an adsorbate by finite differences in our DFT code, 2 runs (90 atoms): 1,017 to 1,071 s each on 16 vCPUs (Intel Xeon)."]}